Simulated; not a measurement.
{"material": "amorphous SiO₂/largely crystalline HfO₂ with an oxide layer of 75% Y and 25% Ga", "family": "dipole layers between amorphous silica and largely crystalline hafnia", "design": {"dopant": "Ga", "codopant": "Y", "share": 75}, "added_cations_1e14_per_cm2": {"Ga": 1.81, "Y": 5.44}, "method": "Learned potentials made this structure. NEP89 quenched the two films, and PET-MAD relaxed them, and then, with every mass set to 25 u, melted the middle of the stack at 5000 K, held it at 3200 K for 4.5 ps, cooled it to 1400 K in 9 ps and then to 100 K, and relaxed it. r²SCAN at 500 eV (PAW, Γ point, dipole correction) then relaxed it for up to 12 steps, towards 0.12 eV/Å. Atoms tagged 0 stayed where the potentials put them, and those tagged 2 moved as one body. The undoped stacks' and crystalline oxides' values were calculated beforehand in the DFT code, with the same PAW files. A threshold shift is the vacuum step of a blank, which is the same stack with a layer of HfO₂, less this stack's.", "check_against_measurements": "This method missed its check: for six elements, differences between mean shifts were 0.32 V off, where 0.25 was allowed and predicting no change gives 0.44. That supports a large change's direction, and not its size. The other quantities are unchecked. No measured shift was compared for Ga. Measured with Y alone, in other stacks: −0.14 V for 0.1 nm of its oxide, and −0.22 V for 0.7 nm (Zheng et al., IEEE Transactions on Electron Devices, 2022).", "limits": "There is no silicon channel, gate metal or fixed charge, and the layer was put at the interface by hand. The potentials have no explicit long-range electrostatics. PET-MAD's energies favour large dipoles more than r²SCAN's do, so it probably exaggerates differences between layers. The slab's free faces can set its gap. The melt's height is fixed by an assumed volume for each oxide, which the added thickness mostly repeats.", "note": "This is one small glass. Its step scatters from glass to glass by 0.6 to 1.2 V, depending on the layer, so only the mean of many is a prediction. A state's shares are as the DFT code divides it among the atoms, and another division would give other shares.", "zero_of_the_shifts": "The blank only adds HfO₂ to HfO₂, which should shift nothing, yet its vacuum step lies 0.26 ± 0.05 V from that of the stack with no layer, for an unknown cause. So the zero of these shifts is unsure by about that much, and those from the blank were mostly more negative than the measured ones. This layer's mean shift is negative from the blank and positive from the stack with no layer, so the calculation doesn't show which way it moves a threshold.", "threshold_shift_of_all_cells_V": {"mean": -0.229, "standard_error": 0.067, "cells": 128, "mean_from_the_stack_with_no_layer": 0.036}, "r2SCAN": {"vacuum_step_hafnia_less_silica_eV": -1.07, "slab_gap_eV": 3.956, "highest_filled_state_shares": {"O": 0.94, "Si": 0.02, "Hf": 0.01, "Y": 0.01, "Ga": 0.01}, "lowest_empty_state_shares": {"O": 0.39, "Si": 0.0, "Hf": 0.61, "Y": 0.0, "Ga": 0.0}, "threshold_shift_V": -0.431, "largest_force_left_eV_per_angstrom": 0.075, "dopants": {"Ga": {"effective_coordination_number": 4.43, "oxygen_bond_angstrom": 1.883, "share_of_its_oxygens_on_Si": 0.33, "share_of_its_oxygens_on_Hf": 0.56}, "Y": {"effective_coordination_number": 5.56, "oxygen_bond_angstrom": 2.299, "share_of_its_oxygens_on_Si": 0.42, "share_of_its_oxygens_on_Hf": 0.54}}, "Si_O_Si_bridges": 43, "oxygens_on_one_Si": 10, "O_O_bonds": 0}, "structure_from_the_learned_potentials": {"cell_angstrom": [10.5, 10.5, 29.0], "elements": "O Si O O O O Si O O O Si O O O Si O O Si O Si O Si O O O Si O Si Si O Si Si O O O O Si O O O O O Si O O O O O Si Si Si Si O O O O O O O O Si O O Si Si Si O O Si O Si O O Hf O Hf Hf Hf Hf O Hf O Hf Hf O O Hf O Hf O Hf O Hf O O Hf O O O Hf O Hf O O O O O O O O O O Hf O O O O O O O O O O O Hf Hf Hf O Hf O O Hf O O O O Hf O Hf O Hf O O O Y Y Ga O O O Ga O O O O Y O Y O O O Y O Y", "tags": "01010000100110100100010101110100001000111101111011010101101111101001001111221122122112121211222211111221222112212122211112221221111212111222212111111111111111111111", "positions_angstrom": [[2.121, 7.28, 5.245], [6.47, 9.508, 9.727], [10.264, 1.556, 7.98], [4.651, 1.74, 14.33], [2.691, 8.242, 7.734], [8.355, 8.876, 6.799], [4.831, 10.38, 6.129], [0.05, 10.174, 6.019], [5.72, 1.775, 11.905], [6.27, 8.581, 8.367], [0.687, 0.964, 6.756], [10.375, 8.182, 11.465], [1.335, 2.441, 10.032], [10.127, 7.461, 5.616], [1.422, 7.71, 11.273], [0.096, 8.623, 8.032], [5.405, 4.219, 6.395], [5.296, 4.92, 10.09], [1.073, 3.748, 7.585], [0.381, 2.865, 8.739], [3.674, 9.359, 5.55], [9.107, 3.583, 10.946], [3.021, 3.514, 5.722], [6.519, 0.672, 9.612], [0.8, 4.905, 5.261], [5.322, 0.86, 13.158], [6.396, 10.318, 13.628], [0.551, 7.129, 15.28], [0.868, 6.426, 5.829], [5.81, 3.376, 9.932], [1.425, 3.586, 6.009], [3.498, 0.993, 8.351], [4.831, 1.484, 5.654], [4.603, 10.494, 7.721], [5.122, 9.2, 10.615], [6.742, 6.724, 6.638], [9.913, 8.779, 6.57], [4.023, 2.496, 7.953], [3.421, 0.606, 9.937], [2.162, 3.854, 12.165], [8.941, 9.806, 12.893], [8.671, 4.998, 11.567], [6.857, 8.356, 6.881], [3.784, 5.103, 10.613], [2.056, 6.532, 12.178], [9.715, 3.755, 9.459], [6.283, 5.798, 11.059], [1.055, 6.288, 7.447], [3.039, 5.218, 12.063], [7.468, 5.908, 12.157], [1.317, 7.613, 8.337], [8.845, 8.695, 11.74], [0.813, 2.128, 5.606], [10.344, 6.183, 14.191], [2.126, 0.716, 7.499], [3.974, 0.006, 12.579], [1.457, 1.339, 12.702], [6.137, 9.443, 5.885], [7.995, 2.429, 10.917], [1.451, 7.074, 9.806], [3.73, 9.935, 11.054], [10.186, 2.928, 11.985], [4.168, 5.252, 13.176], [5.452, 5.758, 7.008], [6.482, 2.029, 10.527], [3.242, 7.932, 6.217], [4.287, 6.706, 6.401], [7.896, 9.092, 10.451], [4.372, 2.923, 6.41], [5.309, 5.519, 8.615], [1.295, 2.59, 11.692], [7.964, 7.458, 12.43], [7.474, 7.332, 19.684], [7.87, 1.949, 16.943], [2.428, 3.352, 21.734], [4.178, 4.766, 22.22], [5.741, 3.235, 19.496], [9.407, 7.912, 19.728], [4.178, 10.013, 22.233], [5.932, 5.878, 21.94], [2.288, 8.868, 19.518], [9.427, 3.348, 21.738], [0.678, 4.764, 22.22], [2.392, 3.125, 19.689], [8.078, 2.071, 19.219], [2.428, 0.626, 21.937], [9.365, 3.847, 19.46], [4.177, 8.639, 23.705], [4.206, 0.524, 17.8], [7.674, 3.391, 23.693], [3.947, 7.567, 16.358], [2.021, 4.077, 17.95], [9.429, 2.097, 23.322], [2.427, 8.6, 21.75], [4.174, 3.394, 23.691], [0.679, 10.012, 22.233], [9.2, 3.626, 17.453], [5.834, 4.485, 17.98], [9.46, 5.951, 18.847], [9.541, 0.56, 19.419], [9.787, 1.039, 17.491], [7.68, 4.764, 22.223], [0.677, 6.198, 23.751], [7.913, 9.855, 20.138], [4.178, 0.955, 23.75], [5.925, 3.354, 21.736], [5.925, 8.601, 21.75], [3.178, 1.839, 16.467], [0.408, 6.138, 16.613], [0.678, 0.954, 23.752], [0.681, 3.392, 23.691], [9.978, 8.403, 15.424], [2.428, 7.345, 23.329], [4.192, 9.497, 20.031], [7.683, 6.198, 23.754], [9.428, 0.621, 21.942], [5.93, 0.626, 21.94], [2.697, 7.345, 18.099], [7.504, 4.528, 20.02], [2.429, 8.993, 11.249], [0.857, 7.371, 19.827], [9.429, 5.876, 21.936], [9.426, 8.597, 21.748], [4.178, 6.199, 23.749], [6.076, 8.833, 19.476], [7.676, 10.011, 22.235], [5.928, 2.102, 23.32], [4.016, 1.926, 19.393], [1.157, 5.93, 18.407], [0.554, 9.901, 20.203], [4.115, 4.362, 20.113], [2.429, 2.102, 23.319], [5.856, 2.044, 17.574], [2.427, 5.878, 21.935], [5.478, 7.784, 14.833], [7.223, 3.187, 15.576], [7.051, 6.052, 18.129], [7.678, 0.953, 23.755], [9.43, 7.344, 23.329], [0.678, 8.639, 23.705], [5.93, 7.347, 23.331], [0.777, 4.629, 20.108], [7.673, 8.638, 23.707], [5.513, 7.436, 18.011], [0.882, 2.383, 16.767], [7.519, 8.854, 14.614], [9.939, 9.922, 16.448], [6.008, 10.128, 18.073], [9.575, 9.175, 18.199], [2.337, 10.366, 18.28], [5.36, 6.048, 14.28], [0.45, 2.192, 19.475], [8.335, 0.231, 15.666], [0.784, 0.412, 15.403], [3.967, 9.627, 16.225], [5.004, 3.362, 15.985], [7.024, 5.422, 13.64], [8.989, 4.846, 15.334], [7.776, 6.351, 16.386], [4.489, 5.562, 15.855], [10.167, 2.907, 15.063], [2.878, 0.329, 14.738], [2.13, 7.638, 15.286], [9.936, 1.188, 13.779]]}, "structure_after_r2SCAN": {"cell_angstrom": [10.5, 10.5, 29.0], "elements": "O Si O O O O Si O O O Si O O O Si O O Si O Si O Si O O O Si O Si Si O Si Si O O O O Si O O O O O Si O O O O O Si Si Si Si O O O O O O O O Si O O Si Si Si O O Si O Si O O Hf O Hf Hf Hf Hf O Hf O Hf Hf O O Hf O Hf O Hf O Hf O O Hf O O O Hf O Hf O O O O O O O O O O Hf O O O O O O O O O O O Hf Hf Hf O Hf O O Hf O O O O Hf O Hf O Hf O O O Y Y Ga O O O Ga O O O O Y O Y O O O Y O Y", "tags": "01010000100110100100010101110100001000111101111011010101101111101001001111221122122112121211222211111221222112212122211112221221111212111222212111111111111111111111", "positions_angstrom": [[2.121, 7.28, 5.245], [6.451, 9.498, 9.724], [10.264, 1.556, 7.98], [4.446, 1.702, 14.247], [2.691, 8.242, 7.734], [8.355, 8.876, 6.799], [4.831, 10.38, 6.129], [0.05, 10.174, 6.019], [5.579, 1.828, 11.859], [6.27, 8.581, 8.367], [0.687, 0.964, 6.756], [10.345, 8.123, 11.46], [1.319, 2.444, 10.024], [10.127, 7.461, 5.616], [1.388, 7.634, 11.261], [0.096, 8.623, 8.032], [5.405, 4.219, 6.395], [5.245, 4.881, 10.066], [1.073, 3.748, 7.585], [0.381, 2.865, 8.739], [3.674, 9.359, 5.55], [9.035, 3.564, 10.9], [3.021, 3.514, 5.722], [6.477, 0.657, 9.621], [0.8, 4.905, 5.261], [5.165, 0.867, 13.083], [6.275, 10.33, 13.454], [0.185, 7.086, 15.098], [0.868, 6.426, 5.829], [5.846, 3.376, 9.874], [1.425, 3.586, 6.009], [3.498, 0.993, 8.351], [4.831, 1.484, 5.654], [4.603, 10.494, 7.721], [5.095, 9.169, 10.596], [6.742, 6.724, 6.638], [9.913, 8.779, 6.57], [4.023, 2.496, 7.953], [3.378, 0.569, 9.912], [2.121, 3.773, 12.204], [8.844, 9.776, 12.806], [8.543, 4.972, 11.48], [6.857, 8.356, 6.881], [3.718, 4.981, 10.572], [2.028, 6.443, 12.145], [9.665, 3.722, 9.421], [6.162, 5.811, 11.038], [1.055, 6.288, 7.447], [3.004, 5.123, 12.036], [7.372, 5.899, 12.1], [1.317, 7.613, 8.337], [8.809, 8.649, 11.682], [0.813, 2.128, 5.606], [9.981, 6.157, 13.997], [2.126, 0.716, 7.499], [3.842, 0.004, 12.499], [1.293, 1.276, 12.646], [6.137, 9.443, 5.885], [7.958, 2.365, 10.958], [1.413, 7.021, 9.786], [3.681, 9.877, 11.002], [10.132, 2.967, 11.941], [4.147, 5.118, 13.133], [5.452, 5.758, 7.008], [6.436, 2.018, 10.525], [3.242, 7.932, 6.217], [4.287, 6.706, 6.401], [7.902, 9.077, 10.374], [4.372, 2.923, 6.41], [5.309, 5.519, 8.615], [1.215, 2.565, 11.676], [7.868, 7.444, 12.324], [7.048, 7.308, 19.488], [7.483, 1.92, 16.76], [1.984, 3.3, 21.536], [3.735, 4.714, 22.022], [5.316, 3.196, 19.298], [8.978, 7.881, 19.536], [3.734, 9.961, 22.036], [5.489, 5.826, 21.742], [1.853, 8.85, 19.307], [8.983, 3.296, 21.54], [0.234, 4.711, 22.022], [1.972, 3.093, 19.503], [7.654, 2.042, 19.021], [1.984, 0.574, 21.74], [8.946, 3.827, 19.274], [3.733, 8.587, 23.508], [3.8, 0.508, 17.588], [7.23, 3.338, 23.495], [3.573, 7.56, 16.18], [1.615, 4.056, 17.761], [8.985, 2.045, 23.124], [1.984, 8.548, 21.552], [3.731, 3.342, 23.493], [0.236, 9.959, 22.036], [8.81, 3.586, 17.285], [5.405, 4.454, 17.803], [9.038, 5.915, 18.654], [9.116, 0.538, 19.243], [9.415, 1.022, 17.332], [7.236, 4.712, 22.026], [0.234, 6.146, 23.553], [7.48, 9.825, 19.94], [3.735, 0.903, 23.552], [5.482, 3.301, 21.538], [5.482, 8.549, 21.552], [2.809, 1.846, 16.256], [-0.011, 6.092, 16.422], [0.235, 0.901, 23.554], [0.237, 3.34, 23.493], [9.64, 8.373, 15.283], [1.985, 7.292, 23.132], [3.75, 9.454, 19.833], [7.24, 6.145, 23.556], [8.984, 0.568, 21.745], [5.487, 0.574, 21.742], [2.277, 7.337, 17.891], [7.072, 4.493, 19.828], [2.403, 8.91, 11.198], [0.429, 7.35, 19.613], [8.986, 5.824, 21.738], [8.983, 8.545, 21.551], [3.734, 6.147, 23.552], [5.642, 8.803, 19.289], [7.233, 9.959, 22.038], [5.485, 2.049, 23.123], [3.588, 1.899, 19.179], [0.75, 5.908, 18.216], [0.118, 9.866, 20.004], [3.678, 4.325, 19.92], [1.985, 2.05, 23.122], [5.462, 2.015, 17.379], [1.983, 5.826, 21.737], [5.216, 7.826, 14.686], [6.859, 3.192, 15.425], [6.611, 6.028, 17.955], [7.235, 0.9, 23.558], [8.986, 7.292, 23.132], [0.235, 8.587, 23.508], [5.486, 7.295, 23.133], [0.361, 4.611, 19.912], [7.23, 8.586, 23.509], [5.073, 7.408, 17.847], [0.52, 2.354, 16.608], [7.282, 8.813, 14.489], [9.626, 9.911, 16.296], [5.582, 10.093, 17.881], [9.149, 9.148, 18.005], [1.911, 10.348, 18.063], [5.235, 6.069, 14.238], [0.027, 2.171, 19.311], [8.02, 0.218, 15.503], [0.455, 0.397, 15.246], [3.57, 9.612, 16.02], [4.63, 3.377, 15.808], [6.906, 5.446, 13.579], [8.661, 4.834, 15.23], [7.333, 6.336, 16.211], [4.19, 5.609, 15.72], [9.825, 2.902, 14.915], [2.564, 0.379, 14.524], [1.765, 7.548, 15.105], [9.651, 1.191, 13.637]]}, "run_times": ["melt and quench of 2 cells with the learned potential PET-MAD, 64 runs (164 atoms): 2,831 to 5,038 s each on 4 vCPUs (AMD EPYC, Intel Xeon).", "r²SCAN relaxation, 128 runs (164 atoms): 103 to 878 s each on 16 vCPUs (AMD EPYC, Intel Xeon).", "HSE06 single point, 4 runs (164 atoms): 434 to 702 s each on 16 vCPUs (AMD EPYC, Intel Xeon)."]}